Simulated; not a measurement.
{"formula": "Sr2BiV3O11", "space_group": "P-1", "property": "Seebeck coefficient against doping and temperature", "of": {"carriers": "holes"}, "method": {"name": "Boltzmann equation at a constant relaxation time, on r²SCAN's bands with spin–orbit coupling", "program": "The DFT code and BoltzTraP2 26.3.1", "known_error": "In our only tests with gaps over 1 eV in r²SCAN, on three oxides and TiCoSb, whose gaps reach 2.2 eV, it fell short of all 14 measured coefficients, typically by a third. Our checks add no k-points between the lines that a note describes, so a value can occasionally be off by several times what they show, above all where many bands cross near an edge, as in a supercell."}, "notes": ["Each mass is that of one parabolic band with as many holes and the same conductivity or Seebeck coefficient.", "While one sign of carrier conducts, the coefficient depends on how the relaxation time changes with energy, and not on its length. The second set of values has scattering in proportion to the density of states, which in doped crystals missed measurements by more, nearly always falling short, and sometimes had the wrong sign.", "The highest power factor is sought among the dopings of 10¹⁷ to 10²¹ per cm³ that give the coefficient the carriers' own sign, and leave the Fermi level within 0.5 eV of the gap.", "Doping only moves the Fermi level in the static crystal's bands, which is crude at 10²¹ per cm³. Phonon drag and polarons are left out, and whether the crystal can be so doped or so heated isn't calculated."], "caution": "Some of these results are doubtful; see the notes after them.", "structure": {"cell": {"a": 6.984, "b": 7.009, "c": 10.225, "alpha": 98.87, "beta": 95.76, "gamma": 92.54}, "sites": [["Sr", "2i", 0.147, 0.2543, 0.4761], ["Sr", "2i", 0.1583, 0.6079, 0.8646], ["Bi", "2i", 0.3468, 0.076, 0.1406], ["V", "2i", 0.1392, 0.1114, 0.8351], ["V", "2i", 0.3423, 0.7634, 0.5391], ["V", "2i", 0.3683, 0.5769, 0.237], ["O", "2i", 0.0451, 0.0578, 0.2327], ["O", "2i", 0.084, 0.2584, 0.9726], ["O", "2i", 0.1634, 0.4655, 0.2633], ["O", "2i", 0.1861, 0.9139, 0.489], ["O", "2i", 0.2002, 0.2576, 0.7301], ["O", "2i", 0.1998, 0.6041, 0.5986], ["O", "2i", 0.3276, 0.7493, 0.1375], ["O", "2i", 0.3285, 0.9719, 0.8927], ["O", "2i", 0.4686, 0.1264, 0.3506], ["O", "2i", 0.4734, 0.6596, 0.4055], ["O", "2i", 0.4926, 0.4026, 0.1561]], "relaxed_in": "r²SCAN", "starting_structure": "a calculated one from the Materials Project"}, "values": {"net_doping_per_cm3": [1e+18, 1e+19, 1e+20, 1e+21], "seebeck_coefficient_microvolt_per_K": {"300 K": [680, 482, 284, 88], "600 K": [724, 526, 327, 124], "900 K": [746, 547, 348, 144]}, "seebeck_coefficient_with_scattering_by_density_of_states_microvolt_per_K": {"300 K": [652, 454, 259, 88], "600 K": [721, 523, 325, 129], "900 K": [748, 550, 351, 150]}, "seebeck_coefficient_by_axis_microvolt_per_K": {"best conducting": {"300 K": [687, 488, 290, 88], "600 K": [718, 520, 320, 110], "900 K": [732, 534, 334, 125]}, "second": {"300 K": [651, 452, 256, 96], "600 K": [770, 572, 376, 202], "900 K": [811, 612, 415, 218]}, "third": {"300 K": [626, 428, 228, 32], "600 K": [702, 503, 306, 122], "900 K": [756, 558, 361, 178]}}, "conductivity_over_relaxation_time_1e18_per_ohm_m_s": {"300 K": [0.004, 0.04, 0.39, 2.9], "600 K": [0.0026, 0.026, 0.25, 2.0], "900 K": [0.0019, 0.019, 0.18, 1.6]}, "conductivity_over_relaxation_time_by_axis_1e18_per_ohm_m_s": {"best conducting": {"300 K": [0.01, 0.1, 0.99, 7.8], "600 K": [0.0065, 0.065, 0.64, 5.1], "900 K": [0.0046, 0.045, 0.45, 3.6]}, "second": {"300 K": [0.0014, 0.014, 0.13, 0.76], "600 K": [0.00096, 0.0096, 0.094, 0.86], "900 K": [0.00093, 0.0093, 0.093, 0.92]}, "third": {"300 K": [0.00048, 0.0048, 0.044, 0.19], "600 K": [0.00022, 0.0022, 0.021, 0.14], "900 K": [0.00016, 0.0016, 0.015, 0.13]}}, "fermi_level_below_the_valence_band_top_eV": {"300 K": [-0.15, -0.09, -0.03, 0.05], "600 K": [-0.36, -0.24, -0.12, 0.02], "900 K": [-0.57, -0.39, -0.21, -0.01]}, "conductivity_mass_in_electron_masses": {"300 K": [7.0, 7.0, 7.3, 9.7], "600 K": [11, 11, 11, 14], "900 K": [15, 15, 15, 18]}, "seebeck_mass_in_electron_masses": {"300 K": [4.2, 4.2, 4.2, 3.1], "600 K": [3.0, 3.0, 2.9, 2.3], "900 K": [2.4, 2.3, 2.3, 1.9]}, "highest_power_factor_over_relaxation_time_1e10_W_per_m_K2_s": {"300 K": 3.9, "600 K": 4.0, "900 K": 3.7}, "doping_at_that_power_factor_per_cm3": {"300 K": 3e+20, "600 K": 4e+20, "900 K": 5e+20}, "seebeck_coefficient_at_that_power_factor_microvolt_per_K": {"300 K": 189, "600 K": 196, "900 K": 200}, "gap_of_these_bands_eV": 2.96}, "ground_state": {"method": "r²SCAN", "program": "dft", "energy_above_hull_meV_per_atom": 0, "magnetic_order": "none"}, "notes_on_the_results": {"notes": ["The holes are so heavy that they may hop rather than move in bands, which the calculation assumes.", "The bands have a gap of 2.96 eV, against a gap of 3.05 eV without spin–orbit coupling.", "Within 0.3 eV of their top, the valence bands have maxima at the zone-boundary point k = (0, 0.5, −0.5) (one valley) and at the zone-boundary point k = (0, 0.5, −0.5) (one valley, 0.17 eV lower). Here k is in the reciprocal axes of the conventional cell. Valleys with a barrier of under 15 meV between them count as one. Where two bands cross, the interpolation can make the crossing look like a valley.", "The sums count the calculated bands' states within 1.2 eV of the band edges, with BoltzTraP2's limit on the Fermi function's argument (fd._FD_XMAX) set to 60. For the second set, our script finds the mean squared velocity at each energy in bins of 0.005 meV, on up to eight randomly shifted k-meshes.", "BoltzTraP2 interpolated the bands from 400 k-points that symmetry leaves distinct, and misses further points near the edges by about 1 meV. The crystal's lattice planes lie up to 10.0 Å apart, so each k-point near a band edge was put on a line of 12 across the zone, at right angles to those planes. As a check, the sums were repeated with lines of half as many, and with a Fourier series that is smoother from one line to the next, each time with other random shifts. That changes the given tables of Seebeck coefficients and conductivities by 1% or less, with a coefficient's size taken as at least 86 μV/K and at most 500.", "The values without an axis are for grains of all orientations side by side. In so low a symmetry the axes are the conductivity's principal ones, which are found anew at each doping and temperature. It can conduct under 5% as well along the third as it does at best, so the coefficient there is of little use.", "The remaining notes are on the crystal's structure and ground state.", "Without spin–orbit coupling, a wide gap in r²SCAN of an oxide of Bi is typically within about 10% of the measured edge of absorption."]}, "run_times": {"this_property": ["r²SCAN+SOC single point with band energies, 2 runs (34 atoms, 24 k-points): 2.4 min (bands at 50 k-points) and 3.2 min (bands at 115 k-points) on 16 vCPUs (Intel Xeon).", "r²SCAN+SOC single point with band energies, 2 runs (34 atoms, 24 k-points): 3.2 min (bands at 136 k-points) and 6.7 min (bands at 137 k-points) on 16 vCPUs (Intel Xeon).", "BoltzTraP2, band interpolation and Boltzmann transport, 3 runs (34 atoms, 27 bands): from 34 s (202 irreducible k-points) to 53 s (400 irreducible k-points) on 4 vCPUs (AMD EPYC), summing to 2.3 min.", "BoltzTraP2, band interpolation and search for valleys (34 atoms, 27 bands, 133 irreducible k-points): 2 s on 4 vCPUs (AMD EPYC).", "Together these used 4.3 vCPU-hours."]}}